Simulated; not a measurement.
{"series": "Core levels of the products of the adsorption of HCl on the bare nonpolar faces of hexagonal semiconductors", "what_changes": "the compound", "about": "These values are gathered from the members' own records, and the series may have further members that aren't given here. A pair of members is compared in the methods that have both. The methods disagree on it if two put it in opposite orders, each by more than any stated margin, and it's otherwise too close to tell if one is within that margin. Signs are counted likewise. A percentage is null where the mean size is within the margin. Agreement between methods doesn't show that they're right.", "quantities": [{"quantity": "Cl 2p3/2 binding energy from the clean face's vacuum level, in eV", "methods_and_checks": ["Plane-wave PAW DFT in VASP 6.6.1, as the difference of total energies with and without a core hole, corrected on a surface for the hole's periodic images. Each functional takes the same structure, which r²SCAN+rVV10 in our DFT code relaxed, mostly from a learned potential's proposal. Each element's binding energies are tied to one measured line, so the functionals' agreement on their size shows little, and it's their changes between members that test them. The runs have a frozen core, and on our test molecules r²SCAN's 2p shifts of Al, Si, P and S were on average 6 to 7% larger than all-electron PySCF's, by up to 0.6 eV, and some metals' were off by as large a share or more. A small shift whose initial- and final-state parts nearly cancel can be off by a larger one. A member with unlike atoms of an element gives the sort that its note names. Unless the quantity names an element, that atom can be of another element from one member to the next, as the one that binds comes first. Outside metals each face has its own zero, its vacuum level, so a change of binding energy between faces includes that of their potentials, and spectra wouldn't show it as it stands. Members can differ in their site and coverage, and their own records have the known errors."], "members": [{"member": "bare 4H-SiC(11-20)", "note": "2p3/2 of Cl, bonded to Si of the surface; its own record has a doubt", "r²SCAN": 204.06, "HSE06": 204.01, "PBEsol": 204.11}, {"member": "bare AlN(10-10)", "note": "2p3/2 of Cl, bonded to Al of the surface; its sort is unchecked against measurements", "r²SCAN": 203.37, "HSE06": 203.32, "PBEsol": 203.43}, {"member": "bare GaN(10-10)", "note": "2p3/2 of Cl, bonded to Ga of the surface; its sort is unchecked against measurements", "r²SCAN": 203.35, "HSE06": 203.31, "PBEsol": 203.41}, {"member": "bare wurtzite ZnO(10-10)", "note": "2p3/2 of Cl, bonded to 2 Zn of the surface; its sort is unchecked against measurements", "r²SCAN": 203.76, "HSE06": 203.74, "PBEsol": 203.79}], "agreement": {"margin": 0.1, "all methods": {"on_each_member's_sign": {"agree": 4, "disagree": 0}, "on_each_pair's_order": {"agree": 5, "disagree": 0, "too_close_to_tell": 1}}, "HSE06 against r²SCAN": {"on_each_member's_sign": {"agree": 4, "disagree": 0}, "on_each_pair's_order": {"agree": 5, "disagree": 0, "too_close_to_tell": 1}, "mean_difference": -0.04, "mean_absolute_difference_as_percent_of_the_mean_size": 0.0, "mean_absolute_difference_in_changes_between_members_as_percent_of_their_mean_size": 4.0}, "PBEsol against r²SCAN": {"on_each_member's_sign": {"agree": 4, "disagree": 0}, "on_each_pair's_order": {"agree": 5, "disagree": 0, "too_close_to_tell": 1}, "mean_difference": 0.05, "mean_absolute_difference_as_percent_of_the_mean_size": 0.0, "mean_absolute_difference_in_changes_between_members_as_percent_of_their_mean_size": 4.0}}}, {"quantity": "shift from free HCl's Cl bonded to H, in eV", "methods_and_checks": ["Plane-wave PAW DFT in VASP 6.6.1, as the difference of total energies with and without a core hole, corrected on a surface for the hole's periodic images. Each functional takes the same structure, which r²SCAN+rVV10 in our DFT code relaxed, mostly from a learned potential's proposal. Each element's binding energies are tied to one measured line, so the functionals' agreement on their size shows little, and it's their changes between members that test them. The runs have a frozen core, and on our test molecules r²SCAN's 2p shifts of Al, Si, P and S were on average 6 to 7% larger than all-electron PySCF's, by up to 0.6 eV, and some metals' were off by as large a share or more. A small shift whose initial- and final-state parts nearly cancel can be off by a larger one. A member with unlike atoms of an element gives the sort that its note names. Unless the quantity names an element, that atom can be of another element from one member to the next, as the one that binds comes first. Outside metals each face has its own zero, its vacuum level, so a change of binding energy between faces includes that of their potentials, and spectra wouldn't show it as it stands. Members can differ in their site and coverage, and their own records have the known errors."], "members": [{"member": "bare 4H-SiC(11-20)", "note": "2p3/2 of Cl, bonded to Si of the surface; counted from free HCl's Cl bonded to H; its own record has a doubt", "r²SCAN": -3.33, "HSE06": -3.38, "PBEsol": -3.28}, {"member": "bare AlN(10-10)", "note": "2p3/2 of Cl, bonded to Al of the surface; counted from free HCl's Cl bonded to H; its sort is unchecked against measurements", "r²SCAN": -4.02, "HSE06": -4.07, "PBEsol": -3.96}, {"member": "bare GaN(10-10)", "note": "2p3/2 of Cl, bonded to Ga of the surface; counted from free HCl's Cl bonded to H; its sort is unchecked against measurements", "r²SCAN": -4.04, "HSE06": -4.08, "PBEsol": -3.98}, {"member": "bare wurtzite ZnO(10-10)", "note": "2p3/2 of Cl, bonded to 2 Zn of the surface; counted from free HCl's Cl bonded to H; its sort is unchecked against measurements", "r²SCAN": -3.63, "HSE06": -3.65, "PBEsol": -3.6}], "agreement": {"margin": 0.1, "all methods": {"on_each_member's_sign": {"agree": 4, "disagree": 0}, "on_each_pair's_order": {"agree": 5, "disagree": 0, "too_close_to_tell": 1}}, "HSE06 against r²SCAN": {"on_each_member's_sign": {"agree": 4, "disagree": 0}, "on_each_pair's_order": {"agree": 5, "disagree": 0, "too_close_to_tell": 1}, "mean_difference": -0.04, "mean_absolute_difference_as_percent_of_the_mean_size": 1.1, "mean_absolute_difference_in_changes_between_members_as_percent_of_their_mean_size": 4.0}, "PBEsol against r²SCAN": {"on_each_member's_sign": {"agree": 4, "disagree": 0}, "on_each_pair's_order": {"agree": 5, "disagree": 0, "too_close_to_tell": 1}, "mean_difference": 0.05, "mean_absolute_difference_as_percent_of_the_mean_size": 1.3, "mean_absolute_difference_in_changes_between_members_as_percent_of_their_mean_size": 4.0}}}, {"quantity": "shift from the substrate's own line, of a surface atom that the species has changed, in eV", "methods_and_checks": ["Plane-wave PAW DFT in VASP 6.6.1, as the difference of total energies with and without a core hole, corrected on a surface for the hole's periodic images. Each functional takes the same structure, which r²SCAN+rVV10 in our DFT code relaxed, mostly from a learned potential's proposal. Each element's binding energies are tied to one measured line, so the functionals' agreement on their size shows little, and it's their changes between members that test them. The runs have a frozen core, and on our test molecules r²SCAN's 2p shifts of Al, Si, P and S were on average 6 to 7% larger than all-electron PySCF's, by up to 0.6 eV, and some metals' were off by as large a share or more. A small shift whose initial- and final-state parts nearly cancel can be off by a larger one. A member with unlike atoms of an element gives the sort that its note names. Unless the quantity names an element, that atom can be of another element from one member to the next, as the one that binds comes first. Outside metals each face has its own zero, its vacuum level, so a change of binding energy between faces includes that of their potentials, and spectra wouldn't show it as it stands. Members can differ in their site and coverage, and their own records have the known errors."], "members": [{"member": "bare 4H-SiC(11-20)", "note": "2p3/2 of surface Si bonded to 3 C, and to Cl of the species; its own record has a doubt", "r²SCAN": 0.1, "HSE06": 0.09, "PBEsol": 0.07}, {"member": "bare AlN(10-10)", "note": "2p3/2 of surface Al bonded to 3 N, and to Cl of the species; its sort is unchecked against measurements", "r²SCAN": 0.8, "HSE06": 0.83, "PBEsol": 0.75}, {"member": "bare GaN(10-10)", "note": "2p3/2 of surface Ga bonded to 3 N, and to Cl of the species; its sort is unchecked against measurements", "r²SCAN": 0.58, "HSE06": 0.62, "PBEsol": 0.54}, {"member": "bare wurtzite ZnO(10-10)", "note": "2p3/2 of surface Zn bonded to 3 O, and to Cl of the species; the mean of 1 at 0.35 and 1 at 0.89 in r²SCAN; its sort is unchecked against measurements", "r²SCAN": 0.62, "HSE06": 0.64, "PBEsol": 0.59}], "agreement": {"margin": 0.1, "all methods": {"on_each_member's_sign": {"agree": 3, "disagree": 0, "too_close_to_tell": 1}, "on_each_pair's_order": {"agree": 5, "disagree": 0, "too_close_to_tell": 1}}, "HSE06 against r²SCAN": {"on_each_member's_sign": {"agree": 3, "disagree": 0, "too_close_to_tell": 1}, "on_each_pair's_order": {"agree": 5, "disagree": 0, "too_close_to_tell": 1}, "mean_difference": 0.02, "mean_absolute_difference_as_percent_of_the_mean_size": 4.8, "mean_absolute_difference_in_changes_between_members_as_percent_of_their_mean_size": 7.5}, "PBEsol against r²SCAN": {"on_each_member's_sign": {"agree": 3, "disagree": 0, "too_close_to_tell": 1}, "on_each_pair's_order": {"agree": 5, "disagree": 0, "too_close_to_tell": 1}, "mean_difference": -0.0375, "mean_absolute_difference_as_percent_of_the_mean_size": 7.1, "mean_absolute_difference_in_changes_between_members_as_percent_of_their_mean_size": 3.3}}}]}